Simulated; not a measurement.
{"formula": "LiGdPdSn", "space_group": "F-43m", "property": "magnetic ground state among collinear orders", "method": {"name": "r²SCAN", "program": "dft", "known_error": "On compounds whose moments are Gd's in our tests, it told rightly whether a magnet has a net moment or is an antiferromagnet in 74 of 88, and gave a net moment to 14 of the 68 antiferromagnets. Its competing phases and elements may have used any of our builds. Put on one zero, their energies agreed within 0.13 meV per atom in nine of ten, but about one magnetic run in fifty ended in another state."}, "notes": ["The moments are spins alone, and a site's is that within a sphere whose radius is about 0.4 of its atom's shortest bond.", "The values with spin–orbit coupling rest on a further run, with no atom moved and the spins started along c. All the others leave it out.", "In an intermetallic compound, boride, carbide or silicide of a transition metal, the gap in r²SCAN can be too wide as well as too narrow."], "caution": "Some of these results are doubtful; see the notes after them.", "structure": {"cell": {"a": 6.755}, "sites": [["Li", "4a", 0, 0, 0], ["Gd", "4c", 0.25, 0.25, 0.25], ["Pd", "4b", 0.5, 0.5, 0.5], ["Sn", "4d", 0.75, 0.75, 0.75]], "relaxed_in": "r²SCAN", "starting_structure": "a calculated one from the Open Quantum Materials Database"}, "values": {"magnetic_order": "antiferromagnetic", "kind_of_order_is_decided_in_this_method": true, "net_moment_μB_per_formula_unit": 0.0, "site_moments_μB": {"Gd": [7.1, -7.1]}, "with_spin_orbit": {"sizes_of_spin_moments_μB": {"Gd": 7.08}}, "without_it_on_the_same_k_points": {"sizes_of_spin_moments_μB": {"Gd": 7.1}}, "list_of_orders": [{"order": "the ground state's order (spins opposed in half of the Gd–Gd pairs at 4.78 Å and all at 6.75 Å)", "energy_meV_per_magnetic_atom": -17.5}, {"order": "spins opposed in 2/3 of the Gd–Gd pairs at 4.78 Å and 1/3 at 6.75 Å", "energy_meV_per_magnetic_atom": -15.3}, {"order": "spins opposed in 2/3 of the Gd–Gd pairs at 4.78 Å and none at 6.75 Å", "energy_meV_per_magnetic_atom": -11.9}, {"order": "parallel spins", "energy_meV_per_magnetic_atom": 0}]}, "ground_state": {"method": "r²SCAN", "program": "dft", "energy_above_hull_meV_per_atom": 0}, "notes_on_the_results": {"notes": ["By their coarse meshes of k-points, the list's energies can be several meV off.", "Spins are opposed in half of the Gd–Gd pairs at 4.78 Å and in all at 6.75 Å. The spins form alternating (111) layers, 3.9 Å apart.", "This is the lowest state found from four collinear starts. The list's distances and energies, per Gd, are from rougher runs with fewer k-points, on the structure relaxed from parallel spins. With the full k-points, and relaxed only where that promised a gain, this state lies 17.5 meV per Gd below parallel spins. Relaxing this order promised next to no gain, so its structure is the one to which the parallel start relaxed. In the list, the state at 0 is a metal."]}}